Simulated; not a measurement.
{"material": "amorphous SiO₂/largely crystalline HfO₂ with an oxide layer of 75% Eu and 25% U", "family": "dipole layers between amorphous silica and largely crystalline hafnia", "design": {"dopant": "Eu", "codopant": "U", "share": 25}, "added_cations_1e14_per_cm2": {"Eu": 5.44, "U": 1.81}, "method": "Learned potentials made this structure. NEP89 quenched the two films, and PET-MAD relaxed them, and then, with every mass set to 25 u, melted the middle of the stack at 5000 K, held it at 3200 K for 4.5 ps, cooled it to 1400 K in 9 ps and then to 100 K, and relaxed it. r²SCAN in VASP at 420 eV (PAW, Γ point, dipole correction) then relaxed it for up to 12 steps, towards 0.12 eV/Å. Atoms tagged 0 stayed where the potentials put them, and those tagged 2 moved as one body. A threshold shift is the vacuum step of a blank, which is the same stack with a layer of HfO₂, less this stack's. The learned potential is poor for open 4f shells, so it melted Y in place of Eu, and only the DFT relaxation tells the two apart. There Eu is trivalent, with its 4f electrons held in the core, so their levels are left out of the gap. Our DFT code has no PAW file of Eu, Gd or Yb with 4f in the core, so VASP calculated these cells. The undoped ones are our DFT code's.", "check_against_measurements": "This method missed its check: for six elements, differences between mean shifts were 0.32 V off, where 0.25 was allowed and predicting no change gives 0.44. That supports a large change's direction, and not its size. The other quantities are unchecked. No measured shift was compared for Eu. No measured shift was compared for U.", "limits": "There is no silicon channel, gate metal or fixed charge, and the layer was put at the interface by hand. The potentials have no explicit long-range electrostatics. PET-MAD's energies favour large dipoles more than r²SCAN's do, so it probably exaggerates differences between layers. The slab's free faces can set its gap. The melt's height is fixed by an assumed volume for each oxide, which the added thickness mostly repeats.", "note": "This is one small glass. Its step scatters from glass to glass by 0.6 to 1.2 V, depending on the layer, so only the mean of many is a prediction. A state's shares are of its weight inside VASP's PAW spheres, and another division would give other shares.", "zero_of_the_shifts": "The blank only adds HfO₂ to HfO₂, which should shift nothing, yet its vacuum step lies 0.26 ± 0.05 V from that of the stack with no layer, for an unknown cause. So the zero of these shifts is unsure by about that much, and those from the blank were mostly more negative than the measured ones.", "threshold_shift_of_all_cells_V": {"mean": -0.337, "standard_error": 0.071, "cells": 123, "mean_from_the_stack_with_no_layer": -0.099}, "r2SCAN": {"vacuum_step_hafnia_less_silica_eV": -2.07, "slab_gap_eV": 1.833, "highest_filled_state_shares": {"Si": 0.0, "O": 0.94, "Hf": 0.0, "Eu": 0.06, "U": 0.0}, "lowest_empty_state_shares": {"Si": 0.0, "O": 0.05, "Hf": 0.01, "Eu": 0.0, "U": 0.94}, "threshold_shift_V": -0.013, "largest_force_left_eV_per_angstrom": 0.152, "dopants": {"Eu": {"effective_coordination_number": 5.13, "oxygen_bond_angstrom": 2.284, "share_of_its_oxygens_on_Si": 0.52, "share_of_its_oxygens_on_Hf": 0.55}, "U": {"effective_coordination_number": 5.73, "oxygen_bond_angstrom": 2.077, "share_of_its_oxygens_on_Si": 0.0, "share_of_its_oxygens_on_Hf": 0.92}}, "Si_O_Si_bridges": 42, "oxygens_on_one_Si": 12, "O_O_bonds": 0}, "structure_from_the_learned_potentials": {"cell_angstrom": [10.5, 10.5, 30.0], "elements": "Si Si Si O O Si O Si O O O O O Si O Si O Si O O O Si O O Si O O O O O Si Si Si O Si Si O Si O O O O Si O Si O O O O O Si Si O O O Si Si O O O Si O O Si O O O O O O O O Hf O O O Hf O O O O O O O O O O O Hf Hf O O O O Hf O Hf Hf Hf Hf Hf O O O O Hf O Hf O Hf Hf O O O O Hf O O Hf O Hf Hf Hf O O Hf Hf O Hf Hf O O O O Hf O O O O O O O O O Eu O O O Eu O Eu O O O O O O U O O Eu Eu O O U O Eu", "tags": "10000010011110101010001000001111110011000001101000111111111011110110100012221221221222211111122111212121121212221121112221122111221221211122122111111111111111111111111", "positions_angstrom": [[3.255, 2.544, 11.119], [4.351, 6.326, 9.05], [2.448, 8.462, 8.201], [2.838, 4.144, 6.361], [7.627, 9.33, 5.503], [5.653, 1.527, 7.95], [5.284, 0.628, 9.212], [7.677, 0.293, 6.197], [6.146, 0.677, 6.631], [0.71, 5.893, 10.298], [3.804, 0.946, 14.327], [3.911, 6.376, 10.6], [4.54, 9.377, 10.984], [7.079, 5.138, 6.303], [7.087, 8.619, 11.665], [1.261, 4.443, 6.61], [6.104, 2.811, 13.699], [0.442, 7.311, 6.551], [3.035, 1.079, 10.429], [1.574, 8.473, 6.817], [0.241, 3.421, 5.809], [9.214, 2.897, 6.126], [10.175, 3.512, 10.557], [8.537, 1.519, 5.466], [8.112, 7.9, 6.133], [5.745, 7.101, 8.891], [7.882, 7.853, 7.754], [10.353, 6.924, 8.002], [2.354, 3.664, 10.339], [0.563, 4.476, 14.979], [0.217, 7.294, 9.588], [8.315, 7.528, 11.359], [6.217, 2.222, 12.219], [7.799, 6.446, 10.241], [7.291, 6.694, 8.743], [4.309, 4.074, 7.039], [1.506, 8.236, 12.624], [5.77, 9.492, 12.124], [3.362, 9.729, 8.549], [4.557, 2.524, 7.351], [8.149, 4.062, 5.741], [8.451, 0.153, 7.615], [8.473, 1.536, 8.484], [9.605, 8.083, 10.488], [4.004, 10.426, 9.845], [7.405, 5.312, 7.895], [1.45, 8.345, 9.484], [3.285, 7.091, 8.115], [7.002, 2.208, 8.553], [9.685, 7.836, 5.699], [0.997, 8.694, 14.054], [9.218, 2.315, 11.147], [6.338, 9.621, 15.656], [3.025, 3.312, 14.958], [7.69, 2.7, 11.611], [10.23, 1.004, 13.845], [2.62, 1.986, 14.062], [9.064, 1.239, 9.946], [2.504, 2.466, 12.551], [4.376, 4.826, 8.474], [2.194, 4.769, 15.053], [4.878, 2.737, 11.336], [2.754, 5.907, 14.068], [0.924, 4.328, 9.854], [0.984, 4.418, 8.23], [2.551, 8.206, 20.643], [2.321, 9.066, 14.992], [9.368, 2.627, 7.724], [1.115, 1.592, 14.562], [7.318, 6.586, 5.568], [1.026, 5.926, 5.973], [5.529, 4.662, 6.113], [1.415, 9.911, 20.456], [3.838, 6.442, 22.711], [6.325, 1.196, 24.47], [3.838, 9.942, 22.713], [1.412, 2.998, 20.317], [6.367, 6.443, 22.513], [1.12, 6.438, 22.534], [7.757, 8.204, 20.534], [6.324, 4.694, 24.468], [3.525, 1.189, 24.531], [5.214, 1.171, 20.844], [8.764, 8.19, 24.534], [1.079, 4.689, 24.49], [6.325, 8.199, 24.463], [9.094, 2.936, 22.719], [5.452, 4.45, 16.725], [6.621, 9.977, 20.441], [9.225, 8.251, 19.134], [5.283, 9.92, 18.911], [10.478, 4.695, 20.829], [7.382, 6.571, 15.428], [6.366, 9.949, 22.509], [2.376, 6.44, 24.114], [10.469, 9.891, 19.096], [1.383, 6.483, 20.361], [6.932, 5.717, 17.027], [10.212, 1.187, 23.014], [6.558, 2.972, 20.417], [7.617, 9.941, 24.098], [3.972, 8.35, 16.891], [1.121, 9.941, 22.533], [0.05, 3.088, 18.739], [2.66, 6.749, 18.663], [2.376, 2.938, 24.113], [5.396, 6.533, 18.645], [10.209, 4.687, 23.016], [5.228, 8.139, 20.819], [7.617, 6.44, 24.1], [2.376, 9.94, 24.114], [9.094, 9.938, 22.717], [10.475, 8.128, 20.875], [8.972, 8.726, 16.932], [6.369, 2.939, 22.511], [6.546, 6.414, 20.395], [8.06, 2.948, 19.001], [2.723, 9.895, 18.775], [7.617, 2.937, 24.1], [3.524, 8.19, 24.53], [4.956, 4.692, 22.994], [9.199, 4.716, 19.192], [4.034, 8.21, 19.084], [1.122, 2.934, 22.532], [3.84, 2.941, 22.715], [4.308, 9.688, 15.396], [9.212, 1.238, 19.333], [2.462, 4.715, 20.302], [4.955, 8.194, 22.992], [4.957, 1.192, 22.994], [7.941, 10.096, 18.81], [1.08, 8.191, 24.491], [8.763, 4.687, 24.532], [2.519, 1.212, 20.559], [10.21, 8.19, 23.016], [7.77, 4.761, 20.64], [0.019, 1.295, 20.869], [10.485, 6.529, 18.825], [1.081, 1.191, 24.491], [8.767, 1.186, 24.532], [7.945, 6.423, 18.725], [9.094, 6.439, 22.722], [3.523, 4.691, 24.529], [7.728, 1.181, 20.756], [9.272, 6.097, 14.581], [4.927, 8.848, 13.401], [9.085, 1.509, 14.839], [8.721, 4.619, 16.918], [5.295, 2.568, 15.613], [2.673, 2.732, 18.542], [2.024, 7.367, 16.603], [2.512, 5.239, 16.585], [10.379, 9.894, 13.934], [8.776, 6.807, 12.698], [4.243, 0.818, 16.804], [5.266, 4.712, 20.784], [6.178, 0.559, 12.249], [8.018, 10.378, 16.48], [0.332, 7.536, 15.027], [7.026, 1.508, 16.55], [10.047, 2.927, 16.365], [3.365, 7.278, 12.416], [10.03, 1.589, 12.361], [5.242, 2.77, 18.832], [3.946, 1.133, 18.864], [9.564, 1.024, 17.309], [3.86, 4.736, 18.482]]}, "structure_after_r2SCAN": {"cell_angstrom": [10.5, 10.5, 30.0], "elements": "Si Si Si O O Si O Si O O O O O Si O Si O Si O O O Si O O Si O O O O O Si Si Si O Si Si O Si O O O O Si O Si O O O O O Si Si O O O Si Si O O O Si O O Si O O O O O O O O Hf O O O Hf O O O O O O O O O O O Hf Hf O O O O Hf O Hf Hf Hf Hf Hf O O O O Hf O Hf O Hf Hf O O O O Hf O O Hf O Hf Hf Hf O O Hf Hf O Hf Hf O O O O Hf O O O O O O O O O Eu O O O Eu O Eu O O O O O O U O O Eu Eu O O U O Eu", "tags": "10000010011110101010001000001111110011000001101000111111111011110110100012221221221222211111122111212121121212221121112221122111221221211122122111111111111111111111111", "positions_angstrom": [[3.341, 2.647, 11.038], [4.351, 6.326, 9.05], [2.448, 8.462, 8.201], [2.838, 4.144, 6.361], [7.627, 9.33, 5.503], [5.653, 1.527, 7.95], [5.302, 0.612, 9.201], [7.677, 0.293, 6.197], [6.146, 0.677, 6.631], [0.717, 5.941, 10.308], [3.941, 1.168, 14.318], [3.918, 6.374, 10.596], [4.567, 9.451, 11.01], [7.079, 5.138, 6.303], [7.135, 8.758, 11.585], [1.261, 4.443, 6.61], [6.155, 2.999, 13.558], [0.442, 7.311, 6.551], [3.086, 1.146, 10.43], [1.574, 8.473, 6.817], [0.241, 3.421, 5.809], [9.214, 2.897, 6.126], [10.204, 3.586, 10.503], [8.537, 1.519, 5.466], [8.112, 7.9, 6.133], [5.745, 7.101, 8.891], [7.882, 7.853, 7.754], [10.353, 6.924, 8.002], [2.392, 3.721, 10.279], [0.764, 4.74, 14.885], [0.228, 7.324, 9.57], [8.333, 7.637, 11.294], [6.283, 2.378, 12.091], [7.803, 6.496, 10.247], [7.291, 6.694, 8.743], [4.309, 4.074, 7.039], [1.641, 8.444, 12.566], [5.864, 9.657, 12.072], [3.362, 9.729, 8.549], [4.557, 2.524, 7.351], [8.149, 4.062, 5.741], [8.451, 0.153, 7.615], [8.473, 1.536, 8.484], [9.614, 8.156, 10.417], [4.002, 10.455, 9.83], [7.405, 5.312, 7.895], [1.467, 8.362, 9.486], [3.285, 7.091, 8.115], [7.002, 2.208, 8.553], [9.685, 7.836, 5.699], [1.195, 8.941, 14.0], [9.28, 2.385, 11.077], [6.553, 10.038, 15.599], [3.184, 3.552, 14.935], [7.769, 2.814, 11.524], [10.397, 1.216, 13.766], [2.78, 2.229, 14.036], [9.1, 1.254, 9.935], [2.692, 2.666, 12.517], [4.376, 4.826, 8.474], [2.375, 5.011, 15.064], [4.967, 2.858, 11.178], [2.971, 6.182, 14.151], [0.958, 4.39, 9.836], [0.984, 4.418, 8.23], [2.855, 8.564, 20.534], [2.532, 9.318, 14.907], [9.368, 2.627, 7.724], [1.254, 1.851, 14.492], [7.318, 6.586, 5.568], [1.026, 5.926, 5.973], [5.529, 4.662, 6.113], [1.707, 10.237, 20.314], [4.165, 6.809, 22.54], [6.653, 1.562, 24.299], [4.166, 10.308, 22.541], [1.695, 3.341, 20.169], [6.695, 6.809, 22.342], [1.448, 6.805, 22.363], [8.071, 8.58, 20.381], [6.652, 5.06, 24.296], [3.853, 1.555, 24.359], [5.528, 1.538, 20.684], [9.092, 8.557, 24.362], [1.407, 5.055, 24.319], [6.652, 8.565, 24.292], [9.422, 3.302, 22.547], [5.714, 4.86, 16.599], [6.941, 10.324, 20.289], [9.531, 8.6, 18.97], [5.578, 10.257, 18.8], [10.757, 5.074, 20.652], [7.503, 7.055, 15.38], [6.694, 10.316, 22.338], [2.704, 6.806, 23.942], [10.751, 10.248, 18.98], [1.694, 6.832, 20.229], [7.141, 6.154, 16.956], [10.54, 1.554, 22.842], [6.886, 3.329, 20.242], [7.945, 10.307, 23.927], [4.196, 8.66, 16.828], [1.449, 10.307, 22.361], [0.331, 3.417, 18.587], [3.024, 7.052, 18.635], [2.704, 3.304, 23.942], [5.75, 6.953, 18.514], [10.537, 5.054, 22.845], [5.553, 8.494, 20.681], [7.945, 6.806, 23.929], [2.704, 10.306, 23.943], [9.422, 10.305, 22.545], [10.791, 8.468, 20.715], [9.214, 8.995, 16.86], [6.697, 3.305, 22.339], [6.887, 6.792, 20.257], [8.381, 3.306, 18.82], [3.008, 10.223, 18.675], [7.945, 3.303, 23.928], [3.852, 8.556, 24.358], [5.284, 5.058, 22.823], [9.495, 5.076, 19.035], [4.333, 8.56, 18.974], [1.449, 3.3, 22.36], [4.168, 3.307, 22.543], [4.509, 9.944, 15.307], [9.524, 1.584, 19.18], [2.725, 5.04, 20.238], [5.282, 8.56, 22.821], [5.285, 1.558, 22.822], [8.223, 10.457, 18.657], [1.408, 8.557, 24.319], [9.091, 5.053, 24.36], [2.821, 1.547, 20.435], [10.538, 8.556, 22.844], [8.074, 5.1, 20.468], [0.327, 1.662, 20.709], [10.852, 6.931, 18.617], [1.409, 1.558, 24.319], [9.095, 1.553, 24.361], [8.29, 6.784, 18.633], [9.422, 6.806, 22.55], [3.851, 5.058, 24.357], [8.042, 1.546, 20.583], [9.433, 6.401, 14.573], [5.112, 9.082, 13.427], [9.215, 1.745, 14.716], [8.917, 5.052, 16.756], [5.54, 2.882, 15.587], [2.969, 3.054, 18.459], [2.174, 7.631, 16.595], [2.636, 5.445, 16.613], [10.558, 10.121, 13.924], [8.803, 6.976, 12.654], [4.497, 1.114, 16.759], [5.588, 5.072, 20.596], [6.251, 0.72, 12.149], [8.285, 10.689, 16.365], [0.526, 7.814, 14.989], [7.374, 1.881, 16.526], [10.172, 3.248, 16.229], [3.54, 7.454, 12.389], [10.152, 1.713, 12.273], [5.578, 3.07, 18.654], [4.239, 1.457, 18.786], [9.881, 1.257, 17.163], [4.176, 5.061, 18.42]]}, "run_times": ["melt and quench of 2 cells with the learned potential PET-MAD, 64 runs (167 atoms): 3,577 to 6,317 s each on 4 vCPUs (AMD EPYC, Intel Xeon).", "r²SCAN relaxation in VASP, 128 runs (167 atoms): 1,064 to 16,756 s each on 16 vCPUs (AMD EPYC, Intel Xeon).", "HSE06 single point in VASP, 4 runs (167 atoms): 1,799 to 2,546 s each on 16 vCPUs (AMD EPYC)."]}